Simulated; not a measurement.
{"formula": "SrB2O4", "space_group": "Pbcn", "property": "point defect", "of": {"defect": "Cl on O's site", "site": ["O", "8d", 0.091, 0.2364, 0.5944]}, "method": {"name": "DD-RSH-CAM supercell at one k-point, with the atoms held where r²SCAN left them after a search in PBEsol, and corrected for its size", "program": "VASP 6.6.1, with our DFT code for the band gap and the permittivities, and pydefect 0.10.1 for the correction", "known_error": "Seventeen donors' levels were 0.19 eV from measured ones on average, but the six deeper than 0.1 eV were 0.4 off and the worst 1.7."}, "notes": ["Charges from +1 to −1 were calculated, in a supercell of 112 atoms whose images lie 10.9 Å apart. There, at one mean-value k-point, away from Γ, VASP relaxed twelve defect structures with PBEsol, and then, with r²SCAN, the best at each charge that the defect held. A relaxation stops, often at its first step in the second functional, once it is predicted to gain under 4 meV more in the first or 8 meV in the second, and that gain is counted. One that runs out of steps may have up to 50 meV left. The size correction (after Kumagai and Oba) uses a static permittivity of 5.4 to 7.4 by axis. Of two sites it is on the one that is lowest at a charge of +1, by 1.20 eV in PBEsol. Its other charges were started only there, and on another site its levels may differ.", "Only the nearest neighbours are listed, so longer bonds may be left out.", "In our tests on nine oxides of Zn, Cd or main-group metals, DD-RSH-CAM's gap was always wider than the measured one, by 0.7 eV on average. So this gap may be too wide, and levels may lie nearer one edge or both than is given.", "The remaining notes are on the crystal's structure and ground state.", "A real form can lie above another if it is made at high pressure or temperature. DFT can also misrank two forms, as r²SCAN puts rutile above anatase, and hcp Co above bcc.", "The gap in r²SCAN is typically 20 to 30% too narrow, by our tests."], "caution": "Some of these results are doubtful; see the notes after them.", "structure": {"cell": {"a": 12.033, "b": 4.343, "c": 6.583}, "sites": [["Sr", "4c", 0, 0.2382, 0.25], ["B", "8d", 0.1943, 0.3305, 0.6262], ["O", "8d", 0.091, 0.2364, 0.5944], ["O", "8d", 0.2112, 0.3503, 0.1471]], "relaxed_in": "r²SCAN", "starting_structure": "a measured one from the Crystallography Open Database"}, "values": {"host_band_gap_eV": 9.38, "stable_charges": [1, -1], "transition_levels": [{"charges": "+1/-1", "above_valence_band_eV": 6.53, "below_conduction_band_eV": 2.84}]}, "ground_state": {"method": "r²SCAN", "program": "our DFT code", "energy_above_hull_meV_per_atom": 7, "magnetic_order": "none"}, "notes_on_the_results": {"notes": ["VASP then ran DD-RSH-CAM on three of the defect's structures and on the perfect cell, with the atoms held. Those are the states that were stable in r²SCAN or might become so, and the hybrid hasn't tested any other charge. The valence-band top is the perfect cell's highest level, moved by r²SCAN's step from its k-point to the true top, and the gap of 9.4 eV is DD-RSH-CAM's by our DFT code. DD-RSH-CAM's share of exact exchange falls from 100% at short range to 38% at long range, which is the inverse of the crystal's electronic permittivity, and is half way between at 0.3 Å.", "As the Fermi level rises through the gap, the defect's charge goes from +1 to −1. (+1/−1) lies 6.53 eV above the valence-band top and 2.84 eV below the conduction-band bottom. It takes more than one electron at once (negative U), and there the charge 0 lies 0.40 eV higher.", "Counting from the valence-band top, the study from r²SCAN's energies, in HSE06's gap of 6.8 eV, has (+1/−1) at 4.52 eV. That puts (+1/−1) 2.31 eV below HSE06's conduction-band bottom.", "At a charge of +1, it has 1 B at 1.79 Å, where O had 1 B at 1.33 Å. At a charge of −1, it has 3 Sr at 2.66 to 2.82 Å, 1 B at 2.70 Å and 4 O at 2.80 to 3.13 Å, where O had 1 B at 1.33 Å, 4 O at 2.33 to 3.00 Å and 3 Sr at 2.52 to 2.73 Å, and one B atom has moved 1.6 Å away from the defect's site.", "At a charge of −1, DD-RSH-CAM leaves a force of 0.8 eV/Å, net of any in the perfect cell, on an atom, so that state might gain up to some tenths of an eV by relaxing.", "The remaining notes are on the crystal's structure and ground state.", "The crystal lies 7 meV per atom above another structure of this formula, one built by analogy with a form of SrB₂S₄, in space group P2_1/c."]}, "run_times": {"this_property": ["Our DFT code, r²SCAN DFPT permittivity and Born charges with their ground state (28 atoms, 24 k-points, further k-points of its own for the field's response): 3 s on one H100 GPU.", "Our DFT code, RPA@r²SCAN dielectric matrix at one q-point with its ground state (28 atoms, 2 k-points, 1,435 empty bands, 150 eV screening cutoff): 40 s on 16 vCPUs (AMD EPYC).", "Our DFT code, DD-RSH-CAM single point (28 atoms, 30 k-points): 67 s on 16 vCPUs (AMD EPYC).", "Our DFT code, DD-RSH-CAM's screened stand-in single point with band energies (28 atoms, 30 k-points, bands at 1 k-point): 95 s on 16 vCPUs (AMD EPYC).", "Our DFT code, r²SCAN single point (28 atoms, 24 k-points): 12 s on 4 vCPUs (Intel Xeon 6975P-C).", "Our DFT code, HSE06 single point with band energies (28 atoms, 30 k-points, bands at 1 k-point): 88 s on 16 vCPUs (AMD EPYC).", "Our DFT code, r²SCAN single point with band energies (28 atoms, 64 k-points, bands at 4 k-points): 18 s on 4 vCPUs (AMD EPYC).", "Our DFT code, r²SCAN DFPT Γ-point phonons, permittivity and Born charges with their ground state (28 atoms, 24 k-points, further k-points of its own for the field's response): 5 s on one H100 GPU.", "pydefect, finite-size charge corrections, 13 runs: 2 to 4 s each on 4 vCPUs (AMD EPYC), summing to 35 s.", "Its runs, timed or not, include those on the perfect crystal, and the semilocal search for the defect's structures."]}}